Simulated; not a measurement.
{"formula": "SnTeI6", "space_group": "C2/m", "property": "Mössbauer parameters", "of": {"nucleus": "119Sn"}, "method": {"name": "r²SCAN+rVV10", "program": "dft", "known_error": "In our tests its isomer shifts missed 27 measured ones by 0.12 mm/s on average, and its splittings were typically a quarter off, and too large for tin(II)."}, "notes": ["The parameters are for atoms at rest. Velocities are for the γ ray of 23.87 keV. The splitting has the sign of eQVzz, for the excited level's tabulated quadrupole moment Q of −132 mb (Stone, IAEA, INDC(NDS)-0833, 2021).", "The isomer shift is against CaSnO₃ or SnO₂, from the density at the nucleus by a straight line that is fitted to the measured shifts of 27 sites. How well it ranks similar crystals hasn't been tested.", "Spin–orbit coupling is left out, which can move the gradients at and beside Sn, Te and I. In our tests it moved some heavy elements' by next to nothing, and Bi's in Bi₂Se₃ by over half."], "caution": "The crystal's structure or ground state is in some doubt; see the notes after the results.", "structure": {"cell": {"a": 7.378, "b": 12.506, "c": 7.424, "beta": 110.31}, "sites": [["Sn", "2a", 0, 0, 0], ["Te", "2d", 0, 0.5, 0.5], ["I", "4i", 0.2308, 0, 0.7632], ["I", "8j", 0.2372, 0.3282, 0.7458]], "relaxed_in": "r²SCAN+rVV10", "starting_structure": "a calculated one from the Alexandria database"}, "values": {"sites": {"Sn": {"isomer_shift_mm_per_s": 2.65, "quadrupole_splitting_mm_per_s": 1.3, "Vzz_1e21_V_per_m2": -15.6, "asymmetry": 0.07, "Vzz_axis": "towards a neighbouring I"}}}, "ground_state": {"method": "r²SCAN+rVV10", "program": "dft", "energy_above_hull_meV_per_atom": 45, "magnetic_order": "none"}, "notes_on_the_results": {"notes": ["By Löwdin's projections, Sn's valence shell holds 1.61 s and 2.00 p electrons, of which the p orbital along the axis of Vzz holds 0.73 electrons, and the two across it 0.64 each on average. These counts move charge from anions to cations, so they compare only between sites with like neighbours, and to about 0.03 electron. In our tests an imbalance of under 0.2 electron followed the gradient poorly. In a few test crystals an s electron was worth about +3.6 mm/s of shift, and a p electron −0.4.", "The remaining notes are on the crystal's structure and ground state.", "The ground state's bands, in r²SCAN+rVV10, touch or overlap only slightly, and that functional can close a real gap."]}, "run_times": {"this_property": ["r²SCAN+rVV10 single point with electric field gradients, 2 runs (8 atoms): 21 s (1,440 k-points) and 30 s (576 k-points) on 16 vCPUs.", "r²SCAN+rVV10 single point (8 atoms, 256 k-points): 28 s on 16 vCPUs (Intel Xeon).", "Together these used 21 vCPU-minutes."]}}